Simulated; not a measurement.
{"material": "amorphous SiO₂/largely crystalline HfO₂ with an oxide layer of 50% Dy and 50% Zr, at 10.9×10¹⁴ cations/cm²", "family": "thinner and thicker dipole layers between amorphous silica and largely crystalline hafnia", "design": {"dopant": "Dy", "codopant": "Zr", "share": 50, "cations": 12}, "added_cations_1e14_per_cm2": {"Dy": 5.44, "Zr": 5.44}, "method": "Learned potentials made this structure. NEP89 quenched the two films, and PET-MAD relaxed them, and then, with every mass set to 25 u, melted the middle of the stack at 5000 K, held it at 3200 K for 4.5 ps, cooled it to 1400 K in 9 ps and then to 100 K, and relaxed it. r²SCAN in our DFT code at 500 eV (PAW, Γ point, dipole correction) then relaxed it for up to 12 steps, towards 0.12 eV/Å. Atoms tagged 0 stayed where the potentials put them, and those tagged 2 moved as one body. The undoped stacks' and crystalline oxides' values were calculated beforehand in our DFT code, with the same PAW files. A threshold shift is the vacuum step of a blank, which is the same stack with a layer of HfO₂, less this stack's. The learned potential is poor for open 4f shells, so it melted Y in place of Dy, and only the DFT relaxation tells the two apart. There Dy is trivalent, with its 4f electrons held in the core, so their levels are left out of the gap. The blank's layer has as many cations as this one. What HSE06 adds to the blank is taken from a blank with eight. No cell was tested for whether bonds still join the silica to the hafnia.", "check_against_measurements": "At this dose the method failed its check. With La, Al and Y, mean shifts from the blank were 0.37 V off, where predicting no shift gives 0.29, though the three came out in the measured order. From the stack with no layer, which wasn't the check's zero, they were 0.20 V off. The measured values were interpolated or scaled from other doses, and the other elements and quantities are unchecked at this one. Measured with Dy alone, in other stacks: about −0.25 V from a 1 nm cap, of which an unknown share reached the interface (Van Elshocht et al., Journal of Vacuum Science and Technology B 27, 209, 2009). No measured shift was compared for Zr.", "limits": "There is no silicon channel, gate metal or fixed charge, and the layer was put at the interface by hand. The potentials have no explicit long-range electrostatics. PET-MAD's energies favour large dipoles more than r²SCAN's do, so it probably exaggerates differences between layers. The slab's free faces can set its gap. The melt's height is fixed by an assumed volume for each oxide, which the added thickness mostly repeats.", "note": "This is one small glass. Its step scatters from glass to glass by 0.6 to 1.2 V, depending on the layer, so only the mean of many is a prediction. A state's shares are as our DFT code divides it among the atoms, and another division would give other shares.", "caution": "Some of these results are doubtful; see the notes after them.", "zero_of_the_shifts": "The blank only adds HfO₂ to HfO₂, which should shift nothing, yet its vacuum step lies 0.41 ± 0.05 V from that of the stack with no layer, for an unknown cause. So the zero of these shifts is unsure by about that much, and those from the blank were mostly more negative than the measured ones. This layer's mean shift is negative from the blank and positive from the stack with no layer, so the calculation doesn't show which way it moves a threshold.", "threshold_shift_of_all_cells_V": {"mean": -0.297, "standard_error": 0.068, "cells": 128, "mean_from_the_stack_with_no_layer": 0.113}, "r2SCAN": {"vacuum_step_hafnia_less_silica_eV": -1.088, "slab_gap_eV": 4.019, "highest_filled_state_shares": {"Si": 0.0, "O": 0.94, "Hf": 0.05, "Zr": 0.0, "Dy": 0.0}, "lowest_empty_state_shares": {"Si": 0.0, "O": 0.38, "Hf": 0.61, "Zr": 0.01, "Dy": 0.0}, "threshold_shift_V": -0.637, "largest_force_left_eV_per_angstrom": 0.079, "dopants": {"Dy": {"effective_coordination_number": 5.45, "oxygen_bond_angstrom": 2.269, "share_of_its_oxygens_on_Si": 0.38, "share_of_its_oxygens_on_Hf": 0.31}, "Zr": {"effective_coordination_number": 5.91, "oxygen_bond_angstrom": 2.119, "share_of_its_oxygens_on_Si": 0.17, "share_of_its_oxygens_on_Hf": 0.55}}, "Si_O_Si_bridges": 42, "oxygens_on_one_Si": 12, "O_O_bonds": 0}, "structure_from_the_learned_potentials": {"cell_angstrom": [10.5, 10.5, 31.0], "elements": "Si Si O O O O Si Si O Si Si Si O O Si O O O O O Si Si Si O Si Si O O Si Si O Si O O O O O Si Si O O O O O O O O O O O Si O Si O O O Si O O O Si O O O O O O O O Si Si O O O O O O O O Hf Hf O Hf Hf O O Hf O O Hf Hf O O O Hf O O O O O O O Hf O O Hf Hf Hf Hf O O Hf Hf O O O Hf Hf O O O O O O Hf O O Hf Hf O O O O Hf O O Hf O O O Hf O Hf O Zr Zr O Dy O O O O O Dy O O O O O O Zr Dy O O Zr Zr Dy O Dy Zr O O O O O O Dy", "tags": "010100010111011111010101011000001110111100011011101101011010000110011010122222112222222112211212121211111112222112212221112122121212211111221111111111111111111111111111111111111", "positions_angstrom": [[0.085, 1.847, 6.514], [1.128, 8.276, 9.574], [5.733, 1.923, 9.176], [2.128, 1.674, 16.824], [9.48, 2.924, 5.883], [9.494, 8.159, 6.454], [8.336, 3.964, 6.509], [1.655, 0.087, 11.793], [6.788, 7.422, 6.224], [3.201, 4.038, 11.384], [6.902, 2.068, 10.307], [3.738, 1.812, 13.129], [6.843, 3.628, 5.935], [4.229, 7.769, 12.493], [4.621, 6.747, 11.298], [6.999, 3.564, 10.902], [5.923, 5.831, 11.455], [0.686, 1.183, 11.095], [8.656, 5.58, 6.405], [9.243, 8.566, 13.777], [0.212, 9.227, 6.805], [0.34, 2.747, 11.449], [4.4, 2.756, 8.781], [9.999, 2.863, 12.773], [8.275, 7.118, 6.886], [8.723, 7.219, 10.078], [1.738, 9.2, 10.798], [4.267, 8.167, 5.442], [3.259, 9.254, 6.193], [3.869, 7.798, 8.561], [1.657, 8.867, 6.081], [5.261, 3.991, 6.196], [7.512, 1.735, 13.992], [8.407, 5.76, 10.695], [1.346, 9.891, 13.184], [4.216, 2.88, 5.571], [6.984, 7.215, 13.442], [6.565, 0.793, 13.107], [7.304, 4.983, 11.625], [3.574, 3.412, 9.961], [1.594, 2.156, 5.965], [10.28, 0.24, 6.318], [2.362, 7.375, 8.989], [4.706, 7.668, 9.947], [2.747, 2.133, 14.354], [8.092, 7.309, 8.506], [8.308, 1.631, 9.63], [3.079, 0.896, 11.953], [7.844, 4.808, 13.151], [3.715, 9.208, 7.763], [7.511, 2.552, 15.415], [8.159, 8.282, 11.222], [5.203, 6.975, 6.122], [5.026, 6.084, 15.136], [8.313, 3.641, 8.09], [6.889, 9.691, 13.262], [7.933, 8.405, 12.87], [0.012, 2.103, 8.115], [10.376, 7.368, 10.102], [4.516, 6.73, 7.561], [3.172, 1.799, 6.242], [5.078, 5.465, 5.496], [3.427, 1.845, 7.853], [9.171, 6.11, 15.405], [10.091, 3.463, 10.191], [3.462, 0.288, 5.685], [4.916, 3.97, 7.808], [5.032, 0.968, 13.665], [6.594, 1.071, 11.531], [9.313, 2.744, 8.984], [2.381, 2.848, 15.769], [0.502, 9.185, 8.423], [2.877, 9.517, 21.553], [4.318, 4.258, 23.745], [1.841, 2.502, 25.502], [4.65, 6.007, 25.556], [9.9, 2.5, 25.557], [1.842, 6.005, 25.503], [2.331, 9.478, 18.404], [4.049, 5.92, 20.126], [3.207, 9.504, 24.029], [7.09, 9.506, 25.501], [5.795, 7.753, 25.131], [0.544, 4.249, 25.132], [4.318, 0.755, 23.746], [1.79, 7.755, 23.544], [0.543, 7.751, 25.131], [7.721, 0.964, 19.754], [6.281, 3.645, 15.488], [0.546, 0.75, 25.132], [8.458, 9.503, 24.029], [5.559, 2.533, 21.565], [2.435, 7.365, 19.781], [9.57, 0.752, 23.744], [9.395, 2.545, 20.071], [7.04, 7.751, 23.544], [3.533, 3.948, 16.198], [1.841, 9.502, 25.502], [8.104, 9.549, 21.682], [7.092, 6.006, 25.504], [5.599, 9.493, 21.809], [0.334, 2.508, 21.505], [1.495, 4.27, 21.397], [2.878, 5.959, 21.895], [3.078, 7.909, 14.974], [6.532, 7.752, 21.53], [6.764, 4.233, 21.398], [3.207, 6.006, 24.03], [5.793, 0.753, 25.132], [4.649, 9.503, 25.556], [7.088, 2.502, 25.501], [1.058, 0.67, 18.123], [3.884, 9.462, 19.71], [9.901, 6.001, 25.554], [1.79, 4.254, 23.546], [8.103, 5.962, 21.902], [8.457, 2.5, 24.03], [8.458, 6.001, 24.029], [4.647, 2.507, 25.558], [5.099, 2.345, 18.129], [2.889, 2.49, 21.883], [5.356, 4.284, 19.72], [9.568, 4.249, 23.746], [7.743, 7.554, 19.888], [3.208, 2.506, 24.029], [7.04, 0.753, 23.545], [8.125, 2.487, 21.867], [5.792, 4.255, 25.133], [4.106, 2.535, 20.098], [7.038, 4.255, 23.546], [1.58, 6.293, 16.99], [1.79, 0.756, 23.544], [9.569, 7.752, 23.742], [1.366, 7.853, 21.535], [2.431, 1.158, 19.685], [5.555, 5.944, 21.597], [1.388, 0.703, 21.485], [5.074, 0.619, 19.971], [4.319, 7.755, 23.743], [9.9, 9.501, 25.556], [6.587, 0.726, 21.519], [0.073, 4.351, 19.738], [8.902, 9.484, 19.825], [0.413, 9.536, 22.005], [7.142, 5.657, 15.07], [2.874, 5.948, 15.505], [2.826, 4.208, 19.876], [2.033, 7.877, 13.061], [7.818, 9.44, 18.119], [10.394, 8.041, 19.989], [4.43, 6.03, 18.018], [1.596, 5.914, 13.941], [6.969, 5.438, 17.218], [6.339, 7.538, 18.028], [4.139, 3.27, 12.485], [5.126, 9.528, 17.907], [10.365, 0.465, 19.91], [8.826, 3.5, 15.581], [9.758, 6.497, 18.153], [1.08, 3.837, 15.634], [5.311, 4.284, 17.391], [5.231, 8.192, 14.469], [7.3, 1.435, 16.569], [1.665, 3.692, 11.702], [9.334, 6.021, 20.186], [6.369, 0.598, 18.115], [10.159, 4.561, 13.98], [3.367, 5.661, 11.335], [10.142, 4.468, 17.272], [1.091, 7.768, 18.228], [0.332, 6.039, 21.605], [6.972, 7.829, 15.938], [0.051, 9.394, 17.375], [5.043, 7.793, 19.951], [10.165, 2.3, 18.153], [8.11, 4.223, 19.862], [9.084, 8.254, 15.948]]}, "structure_after_r2SCAN": {"cell_angstrom": [10.5, 10.5, 31.0], "elements": "Si Si O O O O Si Si O Si Si Si O O Si O O O O O Si Si Si O Si Si O O Si Si O Si O O O O O Si Si O O O O O O O O O O O Si O Si O O O Si O O O Si O O O O O O O O Si Si O O O O O O O O Hf Hf O Hf Hf O O Hf O O Hf Hf O O O Hf O O O O O O O Hf O O Hf Hf Hf Hf O O Hf Hf O O O Hf Hf O O O O O O Hf O O Hf Hf O O O O Hf O O Hf O O O Hf O Hf O Zr Zr O Dy O O O O O Dy O O O O O O Zr Dy O O Zr Zr Dy O Dy Zr O O O O O O Dy", "tags": "010100010111011111010101011000001110111100011011101101011010000110011010122222112222222112211212121211111112222112212221112122121212211111221111111111111111111111111111111111111", "positions_angstrom": [[0.085, 1.847, 6.514], [1.111, 8.252, 9.56], [5.733, 1.923, 9.176], [1.996, 1.58, 16.651], [9.48, 2.924, 5.883], [9.494, 8.159, 6.454], [8.336, 3.964, 6.509], [1.62, 0.07, 11.746], [6.788, 7.422, 6.224], [3.16, 4.016, 11.357], [6.908, 2.036, 10.282], [3.703, 1.759, 13.033], [6.843, 3.628, 5.935], [4.145, 7.731, 12.451], [4.562, 6.716, 11.263], [6.993, 3.535, 10.849], [5.844, 5.763, 11.376], [0.666, 1.17, 11.042], [8.656, 5.58, 6.405], [9.169, 8.487, 13.687], [0.212, 9.227, 6.805], [0.308, 2.72, 11.428], [4.4, 2.756, 8.781], [9.94, 2.804, 12.73], [8.275, 7.118, 6.886], [8.706, 7.208, 10.057], [1.708, 9.176, 10.779], [4.267, 8.167, 5.442], [3.259, 9.254, 6.193], [3.869, 7.798, 8.561], [1.657, 8.867, 6.081], [5.261, 3.991, 6.196], [7.479, 1.683, 13.862], [8.373, 5.758, 10.684], [1.289, 9.901, 13.142], [4.216, 2.88, 5.571], [6.885, 7.168, 13.311], [6.508, 0.731, 13.028], [7.246, 4.96, 11.561], [3.529, 3.403, 9.929], [1.594, 2.156, 5.965], [10.28, 0.24, 6.318], [2.362, 7.375, 8.989], [4.701, 7.672, 9.942], [2.65, 2.046, 14.206], [8.092, 7.309, 8.506], [8.323, 1.612, 9.618], [3.073, 0.833, 11.853], [7.767, 4.753, 13.08], [3.715, 9.208, 7.763], [7.418, 2.488, 15.284], [8.116, 8.29, 11.152], [5.203, 6.975, 6.122], [4.907, 6.017, 14.968], [8.313, 3.641, 8.09], [6.816, 9.636, 13.205], [7.851, 8.36, 12.79], [0.012, 2.103, 8.115], [10.362, 7.339, 10.084], [4.516, 6.73, 7.561], [3.172, 1.799, 6.242], [5.078, 5.465, 5.496], [3.427, 1.845, 7.853], [9.035, 6.039, 15.279], [10.083, 3.479, 10.18], [3.462, 0.288, 5.685], [4.916, 3.97, 7.808], [4.986, 0.922, 13.602], [6.552, 1.006, 11.458], [9.313, 2.744, 8.984], [2.251, 2.76, 15.605], [0.502, 9.185, 8.423], [2.725, 9.392, 21.296], [4.174, 4.124, 23.509], [1.698, 2.368, 25.267], [4.507, 5.873, 25.321], [9.756, 2.366, 25.322], [1.698, 5.871, 25.268], [2.165, 9.352, 18.12], [3.894, 5.806, 19.906], [3.064, 9.37, 23.794], [6.947, 9.372, 25.266], [5.652, 7.619, 24.896], [0.4, 4.116, 24.897], [4.174, 0.621, 23.51], [1.646, 7.621, 23.308], [0.399, 7.617, 24.895], [7.581, 0.835, 19.517], [6.165, 3.553, 15.334], [0.402, 0.616, 24.897], [8.315, 9.369, 23.794], [5.418, 2.405, 21.32], [2.29, 7.262, 19.549], [9.426, 0.618, 23.509], [9.248, 2.425, 19.852], [6.897, 7.617, 23.308], [3.401, 3.86, 16.033], [1.698, 9.368, 25.267], [7.961, 9.427, 21.437], [6.948, 5.872, 25.268], [5.46, 9.377, 21.654], [0.195, 2.39, 21.267], [1.339, 4.151, 21.163], [2.729, 5.831, 21.656], [2.982, 7.872, 14.927], [6.37, 7.645, 21.311], [6.615, 4.111, 21.164], [3.063, 5.873, 23.794], [5.649, 0.619, 24.896], [4.506, 9.369, 25.321], [6.944, 2.368, 25.266], [0.9, 0.56, 17.911], [3.692, 9.347, 19.424], [9.757, 5.867, 25.319], [1.647, 4.12, 23.311], [7.952, 5.831, 21.673], [8.313, 2.366, 23.795], [8.314, 5.868, 23.794], [4.504, 2.373, 25.322], [4.958, 2.219, 17.918], [2.746, 2.349, 21.646], [5.201, 4.172, 19.489], [9.424, 4.115, 23.51], [7.588, 7.439, 19.67], [3.064, 2.372, 23.794], [6.896, 0.619, 23.31], [7.979, 2.356, 21.634], [5.649, 4.121, 24.898], [3.959, 2.396, 19.876], [6.894, 4.121, 23.311], [1.422, 6.143, 16.857], [1.647, 0.622, 23.309], [9.425, 7.618, 23.507], [1.217, 7.743, 21.313], [2.307, 0.998, 19.452], [5.405, 5.822, 21.363], [1.246, 0.572, 21.259], [4.937, 0.461, 19.748], [4.175, 7.621, 23.507], [9.756, 9.367, 25.321], [6.442, 0.588, 21.294], [-0.077, 4.246, 19.515], [8.75, 9.37, 19.575], [0.272, 9.418, 21.807], [7.018, 5.593, 14.935], [2.792, 5.9, 15.418], [2.676, 4.072, 19.651], [1.957, 7.871, 13.024], [7.643, 9.308, 17.887], [10.245, 7.936, 19.796], [4.251, 5.925, 17.788], [1.481, 5.91, 13.867], [6.811, 5.351, 17.066], [6.183, 7.41, 17.854], [4.117, 3.226, 12.425], [4.954, 9.401, 17.647], [10.225, 0.342, 19.7], [8.71, 3.448, 15.48], [9.58, 6.42, 17.957], [0.948, 3.729, 15.466], [5.176, 4.164, 17.208], [5.134, 8.166, 14.401], [7.189, 1.341, 16.404], [1.634, 3.656, 11.705], [9.18, 5.911, 19.974], [6.204, 0.472, 17.9], [10.066, 4.56, 13.871], [3.304, 5.637, 11.295], [10.036, 4.377, 17.114], [0.92, 7.66, 18.037], [0.183, 5.923, 21.383], [6.83, 7.726, 15.786], [-0.15, 9.302, 17.23], [4.88, 7.698, 19.747], [10.03, 2.194, 17.951], [7.96, 4.097, 19.633], [8.928, 8.169, 15.843]]}, "notes_on_the_results": {"known_limit": "Where our DFT code holds a lanthanide's 4f shell in the core, it uses pslibrary's PAW files with an added f projector. That projector was set by agreement with VASP, so a repeat in VASP isn't wholly independent. "}, "run_times": ["melt and quench of 2 cells with the learned potential PET-MAD, 64 runs (177 atoms): 2,281 to 5,021 s each on 4 vCPUs (AMD EPYC, Intel Xeon).", "r²SCAN relaxation in our DFT code, 128 runs (177 atoms): 111 to 1,542 s each on 16 vCPUs (AMD EPYC, Intel Xeon).", "HSE06 single point in our DFT code, 4 runs (177 atoms): 526 to 774 s each on 16 vCPUs (AMD EPYC)."]}